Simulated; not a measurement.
{"formula": "La3Rh7Pt2", "space_group": "R-3m", "property": "Bader charges", "method": {"name": "r²SCAN, with Bader's analysis of the density", "program": "our DFT code", "known_error": "In our tests on over 100 crystals, our DFT code's and VASP's mean charges of an element differed by 0.01 e in the median, and by about 0.3 e at most, in perchlorates, where our DFT code's match a calculation with all the electrons."}, "notes": ["Sites are numbered by element in the order of the structure's list, and are given only where an element's atoms differ by 0.05 e or more.", "A Bader charge is not an oxidation state: in a salt it's usually smaller, and in an alloy it also counts how the atoms share the space.", "Our own script averages the atoms' charges, and gives any maximum of the density on a bond between two like atoms of a non-metal or metalloid to those atoms.", "Electrons between the atoms, as in an electride, count as an atom's unless the density has a maximum there.", "The values leave out spin–orbit coupling."], "structure": {"cell": {"a": 5.353, "c": 26.6}, "sites": [["La", "3a", 0, 0, 0], ["La", "6c", 0, 0, 0.1385], ["Rh", "3b", 0, 0, 0.5], ["Rh", "18h", 0.1665, 0.8335, 0.2511], ["Pt", "6c", 0, 0, 0.3328]], "relaxed_in": "r²SCAN", "starting_structure": "a calculated one from the Open Quantum Materials Database"}, "values": {"mean_charges_e": {"La": 1.51, "Rh": -0.48, "Pt": -0.58}, "charges_of_unlike_sites_e": {"La1": 1.67, "La2": 1.43, "Rh1": -0.67, "Rh2": -0.45}, "mean_basin_volumes_Å3": {"La": 19.7, "Rh": 17.7, "Pt": 18.4}}, "ground_state": {"method": "r²SCAN", "program": "our DFT code", "energy_above_hull_meV_per_atom": 23, "magnetic_order": "none"}, "run_times": {"this_property": ["Our DFT code, r²SCAN single point with Bader charges (12 atoms, 500 k-points): 46 s on 4 vCPUs (AMD EPYC)."]}}